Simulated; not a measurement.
{"fragment": "O", "formula": "O", "covered_by": "CO*, 12 in the cell, or 9.6 a nm²", "face": "tetragonal WSi₂(112)", "about": "Part of a network of reactions for the thermal atomic layer deposition of WSi2 on itself. The slab was cut from the crystal at rev-vdW-DF2's lattice (a = 3.226, c = 7.858 Å), and is 8.4 Å thick, with its lowest 57% of atoms held and Si outermost. In rev-vdW-DF2 it had the lowest surface energy of 19 endings of 9 low-index faces that aren't polar, each in its smallest cell, at chemical potentials midway between those of the film's equilibria with its two neighbouring solids. In rev-vdW-DF2's tests of this slab with Cl, CO and an adatom, a finer k-mesh than the energies' moved an energy of adsorption by up to 0.005 eV (0.3%), a wider cell (where the site was the same) by 0.04 eV (2.4%), and more held layers by 0.09 eV (5.5%), where the percentages are of those energies' mean size. Its outer atoms shift off their symmetric places, in patterns that lie within 0.02 eV a cell of one another. The film is taken to be this form of the crystal, though it may grow in another, or be amorphous.", "method": "Plane-wave PAW DFT in our DFT code. rev-vdW-DF2 made the structures and vibrations, from starts that learned potentials proposed, and r²SCAN+rVV10, optB88-vdW and RPBE are single points on those structures. optB88-vdW is close kin to rev-vdW-DF2, so their agreement shows little. RPBE has no dispersion, so it binds large fragments too weakly, to the slab and to each other. A star marks what is adsorbed. Energies are electronic, with no zero-point energy unless they say so. PET-MAD ran with D3 dispersion. The slab is W24Si60, with its lowest 48 atoms held, in a cell of 1.24 nm² by 25 Å, with a dipole correction. Its k-mesh is 2×2 shifted for structures and 3×3 for energies, which are extrapolated from a Gaussian smearing of 0.2 eV. Each energy had a search for lower electronic states. rev-vdW-DF2's also tested for a magnet, and the other methods have spin only where it found one. In a bond or a structure the slab's atoms are marked (s) and the layer's (l), and z is from the slab's highest atom under the layer alone. Atoms count as bonded within 1.22 times the sum of their covalent radii plus 0.1 Å, and hollows of different stacking aren't told apart. Wavenumbers are with the slab held still, so by the reduced mass the stretch of a bond to one of its atoms is too low, by up to about half where that atom is much the lighter. The layer is held still too, so the stretch of a heavy atom's bond to one of its light atoms can be several times too low. The layer's copies are spectators, and whatever the equation names is added to them. Every structure has that same count, which stay whole on the slab but are arranged anew, and its energy is taken against the layer alone, as its own search arranged it, which needn't be the lowest way. What is added can squeeze the spectators into the rest of a small cell, which can cost more than on a wide face at this coverage. Only a metal atom that is added, bare or in a complex, may bond to spectators, and not if one of its ligands is their like. Any other bond to one counts as another species, and so as another step. Whether such a layer would form, or last at a process's temperature, isn't tested here.", "the_layer_alone_in_rev-vdW-DF2": {"copies_by_their_bonds": {"C to 2 Si": 5, "C to 1 W": 3, "C to 1 Si and 1 W": 3, "C to 1 Si": 1}, "it_rebuilds_the_face": "It moves atoms of the slab by up to about 1.7 Å."}, "known_errors": ["Against 9 binding energies of H, O and small molecules on Ru, Rh and Ir, derived from measurements, the mean absolute error was 0.33 eV (29% of the mean size) in rev-vdW-DF2, 0.49 (43%) in r²SCAN+rVV10, 0.33 (29%) in optB88-vdW and 0.29 (25%) in RPBE. In rev-vdW-DF2, all of them were too strong. RPBE's error is mostly that of NH₃ and two alkanes, which it binds too weakly or not at all. In rev-vdW-DF2, 7 differences between them of over 0.2 eV (0.61 on average) were 25% off, and 100% had the right sign. So rev-vdW-DF2 missed our pass mark (0.2 eV and 25%, with differences under 50% off and 85% right in sign). Trends between faces are barely tested. No measured case had a halogen, a precursor or a large ligand, or was on Mo or a compound.", "That check is of clean faces. Among spectators only two values were checked, water's binding among O on Ru and CO's barrier to burning among O on Rh (with 0.44 of a layer, against the measured 0.5), and the mean absolute error was 0.18 eV (20% of the mean size) in rev-vdW-DF2, 0.33 (37%) in r²SCAN+rVV10, 0.18 (21%) in optB88-vdW and 0.27 (30%) in RPBE. These are too few for a pass.", "A lower arrangement may exist. A fragment that is no step's reactant has seldom had such a start.", "Of 161 random states and tops on covered faces, a search twice as long from another seed found one lower by over 0.1 eV for 29 (18%), by 1.12 eV at most, and only a higher one for 25. It found one for 1 of the 2 that had none.", "In 14 random cases with no spin in the narrower cells, VASP's r²SCAN+rVV10 gave the saddles' heights over their two ends within 0.008 eV of this program's on average (1.0% of their mean size), and 0.04 eV at worst."], "search": "The learned potential PET-MAD relaxed 124 starts, and then 64 changes to the lowest. Some were set aside, as one of the slab's atoms left its site (24 starts); two spectators came within bonding distance (22 starts); it bonded to a spectator (13 starts); a spectator rose out of contact with the slab (3 starts). Another learned potential relaxed the lowest again. DFT relaxed 4 of the proposed structures.", "reaction": "H2O(g) → O* + H2(g)", "its_energy_eV": {"covered": {"r²SCAN+rVV10": -0.92, "optB88-vdW": -0.72, "RPBE": -0.21, "signs": "agree"}, "clean": {"rev-vdW-DF2": -0.95, "r²SCAN+rVV10": -1.07, "optB88-vdW": -1.07, "RPBE": -0.55}}, "rise_from_the_clean_face_eV": {"r²SCAN+rVV10": 0.15, "optB88-vdW": 0.35, "RPBE": 0.34, "signs": "agree"}, "in_rev-vdW-DF2": {"bonded": "O to 2 Si", "bonded_on_the_clean_face": "O to 2 Si", "bonds_to_the_slab_Å": {"O1–Si(s)": [1.67, 1.73]}, "bader_charge_e": -1.59, "work_function_eV": {"the_layer_alone": 5.89, "with_it": 5.93}, "wavenumbers_cm-1": "253 546 636", "to_the_nearest_spectators_Å": ["O1–C(l) 2.82", "O1–C(l) 2.91", "O1–C(l) 3.03"], "structure_Å": "O1 0.00 0.00 0.15; Si(s) -1.09 -0.39 -1.06; Si(s) 1.28 -1.08 -0.29; C(l) -0.75 -2.72 0.26; C(l) 2.89 0.28 0.42; C(l) -2.98 0.48 0.40"}, "doubts": ["Some of these results are doubtful; see the notes after them."], "notes_on_the_results": {"doubts": ["O*, with the layer, moves an atom of the slab by about 1.56 Å, so it doesn't simply lie on the face as that was cut.", "In rev-vdW-DF2 2 of 4 starts of O* didn't stay as they were. The lowest of those moved an atom of the surface by 2.6 Å, 0.87 eV below the given state, which may be short-lived.", "O* on the clean face moves distant atoms of the slab by up to 0.49 Å, so its energy may include a change of the face itself.", "The layer itself may not last. In rev-vdW-DF2 a structure of it in which one of the slab's atoms left its site lay 1.03 eV lower, and was set aside."]}, "run_times": ["a search for a fragment's layers with the learned potential PET-MAD (140 atoms): 8,206 s on 16 vCPUs (AMD EPYC).", "anneals by molecular dynamics, and relaxations with a learned potential, and not DFT (108 atoms): 87 s on one shared H100.", "relaxations with a learned potential, and not DFT, 2 runs (108 to 109 atoms): 2 s each on one shared H100.", "rev-vdW-DF2 relaxation of a slab in our DFT code, 9 runs (108 to 109 atoms): 245 to 449 s each on 16 vCPUs (AMD EPYC, Intel Xeon).", "rev-vdW-DF2 single point on a slab in our DFT code, with a search for lower electronic states, 5 runs (108 to 109 atoms): 22 to 812 s each on 16 vCPUs (AMD EPYC, Intel Xeon).", "a search for a fragment's poses with the learned potential PET-MAD (85 atoms): 50 s on 16 vCPUs (AMD EPYC).", "a search for a fragment's poses among spectators with the learned potential PET-MAD (109 atoms): 1,296 s on 16 vCPUs (Intel Xeon).", "r²SCAN+rVV10 single point on a slab in our DFT code, with a search for lower electronic states, 3 runs (108 to 109 atoms): 122 to 197 s each on 16 vCPUs (AMD EPYC, Intel Xeon).", "optB88-vdW single point on a slab in our DFT code, with a search for lower electronic states, 3 runs (108 to 109 atoms): 48 to 102 s each on 16 vCPUs (AMD EPYC, Intel Xeon).", "RPBE single point on a slab in our DFT code, with a search for lower electronic states, 3 runs (108 to 109 atoms): 38 to 113 s each on 16 vCPUs (AMD EPYC, Intel Xeon).", "rev-vdW-DF2 force constants of an adsorbate by finite differences in our DFT code (109 atoms): 86 s on 16 vCPUs (AMD EPYC)."]}